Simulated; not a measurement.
{"formula": "BaNb2Xe5F22", "space_group": "Fmmm", "property": "elastic stiffness", "method": {"name": "r²SCAN, from the stresses under strains of about 1% with the atoms relaxed, at 0 K", "program": "dft", "known_error": "In our tests of r²SCAN on semiconductors and insulators without moments, the bulk modulus was typically 6% from the measured one (167 crystals), and the shear modulus 4%, mostly too high (57)."}, "notes": ["The constants are the independent ones, in Voigt's notation, with x along a and y in the plane of a and b.", "The values leave out spin–orbit coupling.", "The remaining notes are on the crystal's structure and ground state.", "The gap of a halide in r²SCAN is typically 25 to 35% too narrow, by our tests."], "caution": "Some of these results are doubtful; see the notes after them.", "values": {"bulk_modulus_GPa": null, "shear_modulus_GPa": null, "young_modulus_GPa": null, "poisson_ratio": null, "elastically_stable": false, "elastic_constants_GPa": {"C11": 21.8, "C12": 12.8, "C13": 15.0, "C22": 25.6, "C23": 11.4, "C33": 35.7, "C44": 8.7, "C55": 10.8, "C66": -0.8}, "density_g_per_cm3": 3.99}, "structure": {"cell": {"a": 12.28, "b": 13.81, "c": 13.705}, "sites": [["Ba", "4a", 0, 0, 0], ["Nb", "8d", 0.25, 0, 0.25], ["Xe", "4b", 0, 0, 0.5], ["Xe", "8c", 0, 0.25, 0.25], ["Xe", "8e", 0.25, 0.25, 0], ["F", "8h", 0, 0.3547, 0], ["F", "16m", 0, 0.1786, 0.1216], ["F", "16n", 0.1234, 0, 0.1683], ["F", "16o", 0.185, 0.1161, 0], ["F", "32p", 0.1845, 0.0973, 0.3283]], "relaxed_in": "r²SCAN", "starting_structure": "a calculated one from the Materials Project"}, "ground_state": {"method": "r²SCAN", "program": "dft", "energy_above_hull_meV_per_atom": 0, "magnetic_order": "none"}, "notes_on_the_results": {"notes": ["The crystal is mechanically unstable, and has no moduli: the strain ε₆ lowers its energy. That strain's stiffness is so near zero that a small error could reverse this."]}, "run_times": {"this_property": ["r²SCAN relaxation in a fixed cell for the elastic constants, 7 runs (30 atoms, 45 k-points): from 9 s (1 step) to 41 s (6 steps) on 16 vCPUs, summing to 3.0 min."]}}